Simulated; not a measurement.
{"formula": "Fe3Ni8", "space_group": "C2/m", "property": "electric field gradients and quadrupole couplings", "method": {"name": "r²SCAN", "program": "our DFT code", "known_error": "In our tests on 74 crystals, none a known magnet or with a U, 83 quadrupole couplings lay typically 10% from the measured ones, but small ones can be far off, and in four salts with nearly degenerate d orbitals Fe's Mössbauer splittings were mostly 1.6 to 3 times too large."}, "notes": ["The gradients are for atoms at rest. Vzz is the tensor's principal value of largest size. A coupling is the size of eQVzz/h, for the isotope's tabulated quadrupole moment Q (Stone, IAEA, INDC(NDS)-0833, 2021). A site's number counts its element's sites in the structure's order.", "The gradient at Ni1, Ni2, Ni3 and Ni4 is less sure than the known error says. In our repeats of gradients over 0.3 × 10²¹ V/m² that passed our other checks, our DFT code's and VASP's sizes differed by over a quarter at 17 of 48 sites of Ni and 12 of 44 of Ir, against 4% of all others.", "The gradients are those of the magnetic state, whose order, uneven filling of the orbitals or slight distortion can give a site a gradient or an asymmetry that the structure's symmetry forbids. Where it makes a site's atoms differ, the largest is given. An NQR line leaves out the hyperfine field of that order, which would split it.", "The remaining notes are on the crystal's structure and ground state.", "r²SCAN puts the magnetic metals Cr, Fe and Co too low in energy beside many of their compounds, so one that has been made can seem unstable, most of all where that element is among its competing phases.", "r²SCAN can give a metal moments that are too large, or that the real one lacks, and can choose the wrong order."], "caution": "Some of these results are doubtful; see the notes after them.", "structure": {"cell": {"a": 7.883, "b": 3.489, "c": 9.021, "beta": 105.44}, "sites": [["Fe", "2a", 0, 0, 0], ["Fe", "4i", 0.0934, 0, 0.6394], ["Ni", "4i", 0.1828, 0, 0.2709], ["Ni", "4i", 0.273, 0, 0.9098], ["Ni", "4i", 0.3654, 0, 0.5484], ["Ni", "4i", 0.4553, 0, 0.1827]], "relaxed_in": "r²SCAN", "starting_structure": "a calculated one from the Alexandria database"}, "values": {"sites": {"Fe1": {"Vzz_1e21_V_per_m2": -1.37, "asymmetry": 0.09}, "Fe2": {"Vzz_1e21_V_per_m2": -0.98, "asymmetry": 0.46}, "Ni1": {"Vzz_1e21_V_per_m2": 0.83, "asymmetry": 0.81, "Vzz_axis": "along b", "isotope": "61Ni", "quadrupole_coupling_size_MHz": 3.25, "highest_NQR_line_MHz": 1.8}, "Ni2": {"Vzz_1e21_V_per_m2": -1.48, "asymmetry": 0.08, "Vzz_axis": "at 45° to its shortest bond (to Fe)", "isotope": "61Ni", "quadrupole_coupling_size_MHz": 5.8, "highest_NQR_line_MHz": 2.9}, "Ni3": {"Vzz_1e21_V_per_m2": 2.36, "asymmetry": 0.68, "Vzz_axis": "towards a neighbouring Ni", "isotope": "61Ni", "quadrupole_coupling_size_MHz": 9.26, "highest_NQR_line_MHz": 4.97}, "Ni4": {"Vzz_1e21_V_per_m2": 1.19, "asymmetry": 0.95, "Vzz_axis": "along c", "isotope": "61Ni", "quadrupole_coupling_size_MHz": 4.66, "highest_NQR_line_MHz": 2.66}}}, "ground_state": {"method": "r²SCAN", "program": "our DFT code", "energy_above_hull_meV_per_atom": 33, "magnetic_order": "ferromagnetic"}, "notes_on_the_results": {"notes": ["At Ni1, a coarser mesh of k-points changes the gradient by 5%.", "By Löwdin's projections, Ni2's d orbitals hold 8.82 electrons, and dxy + dx²−y² − (dxz + dyz)/2 − dz² is −0.05, with z along the axis of Vzz; Ni3's d orbitals hold 8.83 electrons, and dxy + dx²−y² − (dxz + dyz)/2 − dz² is +0.08, with z along the axis of Vzz; Ni4's d orbitals hold 8.82 electrons, and dxy + dx²−y² − (dxz + dyz)/2 − dz² is +0.03, with z along the axis of Vzz. These counts move charge from anions to cations, so they compare only between sites with like neighbours, and to about 0.03 electron. A positive imbalance makes Vzz more positive, but uneven p orbitals, which aren't counted, often outweigh it.", "At Fe1 and Fe2, a coarser mesh of k-points may change the gradient by up to a quarter, or by 0.04 × 10²¹ V/m² where it is small.", "Where the asymmetry is near 1, Vzz's sign and axis say little."]}, "run_times": {"this_property": ["Our DFT code, r²SCAN single point with electric field gradients, 2 runs (11 atoms, spin-polarised): 70 s (800 k-points) and 2.1 min (1,600 k-points) on 16 vCPUs (AMD EPYC).", "Our DFT code, r²SCAN single point (11 atoms, 800 k-points, spin-polarised): 81 s on 16 vCPUs (AMD EPYC).", "Together these used 74 vCPU-minutes."]}}